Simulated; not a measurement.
{"formula": "Mn7Ru6", "space_group": "C2", "property": "Bader charges", "method": {"name": "r²SCAN, with Bader's analysis of the density", "program": "our DFT code", "known_error": "In our tests on over 100 crystals, our DFT code's and VASP's mean charges of an element differed by 0.01 e in the median, and by about 0.3 e at most, in perchlorates, where our DFT code's match a calculation with all the electrons."}, "notes": ["Sites are numbered by element in the order of the structure's list, and are given only where an element's atoms differ by 0.05 e or more.", "A Bader charge is not an oxidation state: in a salt it's usually smaller, and in an alloy it also counts how the atoms share the space.", "Our own script averages the atoms' charges, and gives any maximum of the density on a bond between two like atoms of a non-metal or metalloid to those atoms.", "Electrons between the atoms, as in an electride, count as an atom's unless the density has a maximum there.", "The remaining notes are on the crystal's structure and ground state.", "r²SCAN can give a metal moments that are too large, or that the real one lacks, and can choose the wrong order.", "r²SCAN's large moments on Mn made several metals' volumes over 5% too large in our tests."], "caution": "The crystal's structure or ground state is in some doubt; see the notes after the results.", "structure": {"cell": {"a": 8.464, "b": 4.758, "c": 9.039, "beta": 108.95}, "sites": [["Mn", "2a", 0, 0, 0], ["Mn", "4c", 0.0961, 0.9691, 0.7729], ["Mn", "4c", 0.1556, 0.7233, 0.2479], ["Mn", "4c", 0.1672, 0.2308, 0.241], ["Ru", "4c", 0.0525, 0.4561, 0.6406], ["Ru", "4c", 0.1489, 0.5063, 0.965], ["Ru", "4c", 0.1567, 0.9877, 0.4978]], "relaxed_in": "r²SCAN", "starting_structure": "a calculated one from the Alexandria database"}, "values": {"mean_charges_e": {"Mn": 0.34, "Ru": -0.4}, "charges_of_unlike_sites_e": {"Mn1": 0.32, "Mn2": 0.35, "Mn3": 0.37, "Mn4": 0.31, "Ru1": -0.41, "Ru2": -0.44, "Ru3": -0.34}, "mean_basin_volumes_Å3": {"Mn": 10.6, "Ru": 16.3}}, "ground_state": {"method": "r²SCAN", "program": "our DFT code", "energy_above_hull_meV_per_atom": 209, "magnetic_order": "antiferromagnetic"}, "notes_on_the_results": {"notes": ["The remaining notes are on the crystal's structure and ground state.", "The crystal's relaxation began in space group R-3m with 13 atoms in the primitive cell, and didn't keep that symmetry.", "A non-collinear magnetic order, of which none was calculated, is likely to be lower."]}, "run_times": {"this_property": ["Our DFT code, r²SCAN single point with Bader charges (26 atoms, 270 k-points, spin-polarised): 2.1 min on 16 vCPUs (AMD EPYC)."]}}